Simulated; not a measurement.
{"series": "Knocking atoms off bare Al(111), then modified (added F: 18 in the cell, or 21.8 per nm²), along the normal", "what_changes": "the kicked atoms", "about": "These values are gathered from the members' own records, and the series may have further members that aren't given here. A pair of members is compared in the methods that have both. The methods disagree on it if two put it in opposite orders, each by more than any stated margin, and it's otherwise too close to tell if one is within that margin. Signs are counted likewise. A percentage is null where the mean size is within the margin. Agreement between methods doesn't show that they're right.", "quantities": [{"quantity": "the least kick that takes it off, in eV", "methods_and_checks": ["Molecular dynamics in r²SCAN in VASP, on few k-points, with each threshold found to within 3%. Where surfaces are compared, each has one site, chosen for its few bonds to the host, and beside a foreign atom if any is. It needn't be the easiest site. A group's atoms all get the same velocity, and the threshold for a recoil of just one of them could be quite different. A sample was searched again in other functionals. Three thresholds in r²SCAN were checked against electron-beam damage. A threshold's largest part is the energy to free an atom, which was checked by 24 elements' cohesive energies, without zero-point or spin–orbit terms. In r²SCAN those are a mean of 0.36 eV (6%) off, and the differences between elements 0.51 eV (25%), of which 94% have the right sign. The three thresholds meet the marks that were set beforehand, but those differences miss theirs, of 20%, so a comparison between elemental solids is rough."], "members": [{"member": "Al from atom 59, with 9 bonds to Al and F", "note": "It probably has to squeeze past another atom. Its own record lists doubts.", "r²SCAN": 14.0}, {"member": "AlF from atom 59, with 9 bonds to Al and F", "note": "AlF₃ leaves.", "r²SCAN": 12.6}, {"member": "F from atom 77, with 2 bonds to Al", "note": "Its own record lists doubts.", "r²SCAN": 9.6}]}, {"quantity": "the frozen removal energy, in eV", "methods_and_checks": ["In VASP, on few k-points. The energy to take the kicked atoms far away with every atom frozen, theirs and the slab's, as single points on the r²SCAN structure. The slab and the free atoms are each neutral, and each the lowest that a few starting spins led to. The other methods start from r²SCAN's electronic states, and only rVV10 has long-range dispersion. Nothing relaxes, so it's more than a desorption energy. It can't be measured."], "members": [{"member": "Al from atom 59, with 9 bonds to Al and F", "note": "Its own record lists doubts.", "r²SCAN": 15.22, "r²SCAN+rVV10": 15.4, "PBEsol": 14.53, "RPBE": 12.96}, {"member": "AlF from atom 59, with 9 bonds to Al and F", "r²SCAN": 10.95, "r²SCAN+rVV10": 11.2, "PBEsol": 10.21, "RPBE": 8.59}, {"member": "F from atom 77, with 2 bonds to Al", "note": "Its own record lists doubts.", "r²SCAN": 7.94, "r²SCAN+rVV10": 8.0, "PBEsol": 8.05, "RPBE": 7.31}], "agreement": {"margin": 0.1, "all methods": {"on_each_member's_sign": {"agree": 3, "disagree": 0}, "on_each_pair's_order": {"agree": 3, "disagree": 0}}, "r²SCAN+rVV10 against r²SCAN": {"on_each_member's_sign": {"agree": 3, "disagree": 0}, "on_each_pair's_order": {"agree": 3, "disagree": 0}, "mean_difference": 0.163, "mean_absolute_difference_as_percent_of_the_mean_size": 1.4, "mean_absolute_difference_in_changes_between_members_as_percent_of_their_mean_size": 2.6}, "PBEsol against r²SCAN": {"on_each_member's_sign": {"agree": 3, "disagree": 0}, "on_each_pair's_order": {"agree": 3, "disagree": 0}, "mean_difference": -0.44, "mean_absolute_difference_as_percent_of_the_mean_size": 4.5, "mean_absolute_difference_in_changes_between_members_as_percent_of_their_mean_size": 11.7}, "RPBE against r²SCAN": {"on_each_member's_sign": {"agree": 3, "disagree": 0}, "on_each_pair's_order": {"agree": 3, "disagree": 0}, "mean_difference": -1.75, "mean_absolute_difference_as_percent_of_the_mean_size": 15.4, "mean_absolute_difference_in_changes_between_members_as_percent_of_their_mean_size": 23.8}}}]}